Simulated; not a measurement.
{"material": "amorphous SiO₂/largely crystalline HfO₂ with an oxide layer of 75% Ce and 25% Gd", "family": "dipole layers between amorphous silica and largely crystalline hafnia", "design": {"dopant": "Ce", "codopant": "Gd", "share": 25}, "added_cations_1e14_per_cm2": {"Ce": 5.44, "Gd": 1.81}, "method": "Learned potentials made this structure. NEP89 quenched the two films, and PET-MAD relaxed them, and then, with every mass set to 25 u, melted the middle of the stack at 5000 K, held it at 3200 K for 4.5 ps, cooled it to 1400 K in 9 ps and then to 100 K, and relaxed it. r²SCAN in VASP at 420 eV (PAW, Γ point, dipole correction) then relaxed it for up to 12 steps, towards 0.12 eV/Å. Atoms tagged 0 stayed where the potentials put them, and those tagged 2 moved as one body. A threshold shift is the vacuum step of a blank, which is the same stack with a layer of HfO₂, less this stack's. The learned potential is poor for open 4f shells, so it melted Y in place of Gd, and only the DFT relaxation tells the two apart. There Gd is trivalent, with its 4f electrons held in the core, so their levels are left out of the gap. Our DFT code has no PAW file of Eu, Gd or Yb with 4f in the core, so VASP calculated these cells. The undoped ones are our DFT code's.", "check_against_measurements": "This method missed its check: for six elements, differences between mean shifts were 0.32 V off, where 0.25 was allowed and predicting no change gives 0.44. That supports a large change's direction, and not its size. The other quantities are unchecked. No measured shift was compared for Ce. Measured with Gd alone, in other stacks: about −0.35 V from a cap of unknown dose, though +0.11 V without the gate's silicon overlayer (Caraveo-Frescas et al., Applied Physics Letters, 2012).", "limits": "There is no silicon channel, gate metal or fixed charge, and the layer was put at the interface by hand. The potentials have no explicit long-range electrostatics. PET-MAD's energies favour large dipoles more than r²SCAN's do, so it probably exaggerates differences between layers. The slab's free faces can set its gap. The melt's height is fixed by an assumed volume for each oxide, which the added thickness mostly repeats.", "note": "This is one small glass. Its step scatters from glass to glass by 0.6 to 1.2 V, depending on the layer, so only the mean of many is a prediction. A state's shares are of its weight inside VASP's PAW spheres, and another division would give other shares.", "zero_of_the_shifts": "The blank only adds HfO₂ to HfO₂, which should shift nothing, yet its vacuum step lies 0.26 ± 0.05 V from that of the stack with no layer, for an unknown cause. So the zero of these shifts is unsure by about that much, and those from the blank were mostly more negative than the measured ones.", "threshold_shift_of_all_cells_V": {"mean": -0.508, "standard_error": 0.065, "cells": 121, "mean_from_the_stack_with_no_layer": -0.233}, "r2SCAN": {"vacuum_step_hafnia_less_silica_eV": -1.633, "slab_gap_eV": 0.892, "highest_filled_state_shares": {"Si": 0.0, "O": 0.92, "Hf": 0.07, "Ce": 0.01, "Gd": 0.01}, "lowest_empty_state_shares": {"Si": 0.0, "O": 0.02, "Hf": 0.0, "Ce": 0.98, "Gd": 0.0}, "threshold_shift_V": 0.154, "largest_force_left_eV_per_angstrom": 0.307, "dopants": {"Ce": {"effective_coordination_number": 5.02, "oxygen_bond_angstrom": 2.234, "share_of_its_oxygens_on_Si": 0.43, "share_of_its_oxygens_on_Hf": 0.61}, "Gd": {"effective_coordination_number": 6.09, "oxygen_bond_angstrom": 2.308, "share_of_its_oxygens_on_Si": 0.17, "share_of_its_oxygens_on_Hf": 0.83}}, "Si_O_Si_bridges": 40, "oxygens_on_one_Si": 16, "O_O_bonds": 0}, "structure_from_the_learned_potentials": {"cell_angstrom": [10.5, 10.5, 30.0], "elements": "Si O Si O O O O O O Si O O Si O O O Si O O O Si O O O Si O O O O O Si O Si Si Si Si Si Si O O O O O Si Si O O O Si O O Si O Si Si O O Si O Si O O O O Si O O O O O Si O O Hf O O O O O O O O Hf Hf O Hf O O Hf O O O O O O O O O Hf Hf Hf Hf Hf Hf Hf O Hf O O O O O Hf Hf Hf Hf O O O Hf O O O Hf O O O Hf O O O O O Hf Hf O O O O Hf O Hf O O O Ce O O O O O Ce O Ce O O Ce Ce Gd O Ce O O O O Gd O", "tags": "00101001100001000111111100000101000011100011011011010110011001000110111021122122111211212121211222121211122111121121221122221122221212211212122111111111111111111111111", "positions_angstrom": [[4.132, 8.754, 6.152], [2.688, 8.373, 5.451], [0.733, 0.213, 14.85], [7.721, 10.191, 6.514], [8.214, 8.879, 12.393], [3.812, 10.216, 6.76], [1.936, 1.716, 6.271], [10.17, 8.284, 16.68], [6.043, 8.8, 10.747], [5.612, 3.394, 6.864], [0.353, 2.418, 8.361], [10.269, 0.332, 6.867], [8.254, 7.881, 8.688], [5.725, 4.798, 10.785], [8.756, 3.938, 8.123], [3.432, 5.638, 8.571], [9.342, 2.672, 8.954], [2.055, 1.484, 11.177], [3.086, 5.226, 11.997], [6.717, 2.41, 10.635], [4.419, 8.972, 10.856], [4.149, 2.684, 10.492], [7.906, 4.268, 12.15], [1.392, 6.347, 10.166], [0.407, 1.832, 6.822], [3.043, 1.366, 8.54], [9.001, 9.326, 8.671], [4.945, 4.82, 6.441], [0.233, 7.231, 5.772], [4.093, 8.677, 12.411], [9.237, 6.753, 6.21], [3.562, 7.893, 9.969], [8.638, 3.799, 6.496], [2.546, 6.866, 9.196], [3.883, 5.871, 7.016], [1.753, 7.31, 6.298], [1.53, 5.688, 11.641], [4.871, 4.074, 14.786], [4.108, 10.477, 10.41], [9.83, 2.774, 5.995], [2.514, 5.866, 6.12], [5.71, 3.415, 8.468], [2.244, 10.259, 15.201], [3.495, 10.304, 16.267], [7.04, 8.724, 6.294], [4.456, 5.457, 15.535], [10.432, 0.517, 16.25], [8.46, 1.379, 8.476], [5.547, 3.349, 10.06], [7.792, 1.726, 12.854], [4.424, 7.41, 7.04], [7.26, 7.99, 11.437], [5.634, 8.903, 5.49], [6.536, 5.111, 12.164], [7.989, 2.713, 11.598], [9.16, 6.843, 7.833], [8.917, 5.226, 5.783], [3.269, 1.342, 10.147], [8.089, 7.358, 10.192], [3.354, 1.25, 6.972], [6.888, 8.104, 7.816], [1.352, 6.817, 12.797], [7.098, 3.296, 6.199], [4.581, 2.198, 6.46], [8.854, 0.055, 7.626], [0.734, 1.684, 14.153], [8.075, 9.906, 14.812], [1.863, 7.658, 7.917], [6.629, 6.736, 12.293], [5.665, 4.743, 13.48], [8.976, 8.892, 13.854], [8.114, 7.74, 5.548], [9.188, 1.515, 24.495], [7.218, 2.949, 17.299], [7.895, 6.814, 19.144], [6.379, 1.513, 24.545], [9.189, 5.018, 24.493], [8.025, 8.781, 20.924], [1.449, 3.264, 22.734], [3.944, 8.514, 24.496], [5.194, 5.027, 20.731], [10.445, 4.836, 20.411], [8.637, 6.703, 17.198], [10.483, 10.262, 24.122], [0.272, 1.782, 20.205], [4.534, 3.042, 20.422], [3.939, 1.52, 24.491], [7.947, 4.913, 20.861], [7.816, 1.515, 23.022], [7.578, 8.406, 17.107], [3.98, 6.763, 22.536], [4.872, 0.132, 15.442], [9.195, 8.516, 24.496], [5.286, 1.045, 20.241], [2.634, 5.259, 20.871], [3.936, 5.018, 24.497], [6.378, 5.013, 24.547], [3.974, 3.271, 22.536], [3.64, 6.813, 16.896], [5.233, 6.764, 24.122], [6.541, 5.301, 19.228], [2.568, 5.015, 23.02], [9.268, 3.172, 20.36], [9.421, 6.643, 20.431], [3.915, 6.7, 20.391], [6.699, 3.265, 22.733], [10.486, 6.764, 24.118], [2.908, 1.589, 20.866], [9.333, 10.083, 18.8], [8.234, 1.32, 20.852], [1.707, 10.271, 19.482], [9.225, 3.263, 22.539], [1.936, 1.782, 18.786], [8.685, 10.009, 16.846], [7.816, 5.015, 23.022], [3.669, 10.174, 20.453], [9.228, 10.263, 22.538], [1.129, 5.015, 24.544], [5.144, 8.879, 19.909], [10.062, 10.367, 20.601], [1.129, 1.513, 24.549], [6.385, 8.516, 24.548], [6.702, 10.263, 22.73], [5.228, 3.265, 24.12], [7.263, 5.084, 17.285], [3.146, 0.881, 17.459], [6.704, 6.766, 22.736], [5.236, 10.263, 24.12], [1.452, 10.265, 22.734], [3.979, 10.261, 22.539], [0.098, 8.362, 20.462], [9.229, 6.766, 22.536], [1.892, 5.933, 16.788], [2.571, 8.516, 23.022], [2.565, 1.515, 23.023], [3.179, 3.36, 19.04], [6.034, 3.31, 18.975], [1.455, 6.766, 22.728], [3.753, 3.134, 14.1], [10.479, 3.263, 24.122], [9.08, 7.393, 14.409], [7.82, 8.515, 23.023], [1.136, 8.513, 24.545], [2.856, 8.43, 21.015], [2.88, 7.446, 14.973], [0.606, 6.431, 14.924], [5.781, 3.096, 15.703], [1.068, 4.366, 14.423], [10.471, 9.591, 13.916], [2.59, 6.993, 18.844], [10.296, 6.568, 18.549], [6.886, 10.095, 19.666], [0.71, 4.322, 11.722], [1.029, 8.461, 18.324], [3.457, 8.852, 17.078], [9.716, 5.307, 16.113], [3.815, 6.811, 13.336], [1.99, 2.983, 12.807], [1.501, 4.978, 18.843], [8.26, 2.349, 15.638], [6.629, 1.156, 14.623], [8.796, 3.181, 18.467], [0.948, 3.077, 17.701], [7.187, 0.789, 17.48], [4.954, 6.351, 18.505], [10.346, 3.108, 15.809], [9.264, 2.69, 10.571]]}, "structure_after_r2SCAN": {"cell_angstrom": [10.5, 10.5, 30.0], "elements": "Si O Si O O O O O O Si O O Si O O O Si O O O Si O O O Si O O O O O Si O Si Si Si Si Si Si O O O O O Si Si O O O Si O O Si O Si Si O O Si O Si O O O O Si O O O O O Si O O Hf O O O O O O O O Hf Hf O Hf O O Hf O O O O O O O O O Hf Hf Hf Hf Hf Hf Hf O Hf O O O O O Hf Hf Hf Hf O O O Hf O O O Hf O O O Hf O O O O O Hf Hf O O O O Hf O Hf O O O Ce O O O O O Ce O Ce O O Ce Ce Gd O Ce O O O O Gd O", "tags": "00101001100001000111111100000101000011100011011011010110011001000110111021122122111211212121211222121211122111121121221122221122221212211212122111111111111111111111111", "positions_angstrom": [[4.132, 8.754, 6.152], [2.688, 8.373, 5.451], [0.608, 0.088, 14.858], [7.721, 10.191, 6.514], [8.098, 8.919, 12.325], [3.812, 10.216, 6.76], [1.936, 1.716, 6.271], [9.952, 8.085, 16.605], [5.965, 8.78, 10.723], [5.612, 3.394, 6.864], [0.353, 2.418, 8.361], [10.269, 0.332, 6.867], [8.254, 7.881, 8.688], [5.653, 4.773, 10.81], [8.756, 3.938, 8.123], [3.432, 5.638, 8.571], [9.342, 2.672, 8.954], [1.964, 1.486, 11.137], [2.98, 5.132, 11.982], [6.676, 2.402, 10.653], [4.352, 8.969, 10.889], [4.115, 2.66, 10.498], [7.847, 4.264, 12.159], [1.376, 6.323, 10.14], [0.407, 1.832, 6.822], [3.043, 1.366, 8.54], [9.001, 9.326, 8.671], [4.945, 4.82, 6.441], [0.233, 7.231, 5.772], [4.056, 8.645, 12.447], [9.237, 6.753, 6.21], [3.519, 7.88, 10.013], [8.638, 3.799, 6.496], [2.546, 6.866, 9.196], [3.883, 5.871, 7.016], [1.753, 7.31, 6.298], [1.445, 5.644, 11.604], [4.792, 3.972, 14.753], [4.037, 10.478, 10.469], [9.83, 2.774, 5.995], [2.514, 5.866, 6.12], [5.71, 3.415, 8.468], [2.123, 10.115, 15.183], [3.367, 10.158, 16.264], [7.04, 8.724, 6.294], [4.279, 5.267, 15.582], [10.291, 0.287, 16.266], [8.46, 1.379, 8.476], [5.503, 3.333, 10.054], [7.808, 1.724, 12.853], [4.424, 7.41, 7.04], [7.181, 7.967, 11.396], [5.634, 8.903, 5.49], [6.469, 5.097, 12.181], [7.963, 2.717, 11.586], [9.16, 6.843, 7.833], [8.917, 5.226, 5.783], [3.215, 1.341, 10.146], [8.045, 7.34, 10.18], [3.354, 1.25, 6.972], [6.888, 8.104, 7.816], [1.301, 6.773, 12.772], [7.098, 3.296, 6.199], [4.581, 2.198, 6.46], [8.854, 0.055, 7.626], [0.606, 1.576, 14.202], [7.917, 9.766, 14.77], [1.863, 7.658, 7.917], [6.568, 6.721, 12.27], [5.614, 4.75, 13.519], [8.862, 8.832, 13.772], [8.114, 7.74, 5.548], [8.985, 1.302, 24.448], [6.982, 2.698, 17.353], [7.619, 6.624, 19.095], [6.176, 1.3, 24.499], [8.986, 4.804, 24.446], [7.861, 8.483, 20.899], [1.246, 3.051, 22.687], [3.742, 8.301, 24.45], [4.962, 4.81, 20.693], [10.18, 4.679, 20.37], [8.405, 6.492, 17.183], [10.28, 10.049, 24.075], [0.058, 1.604, 20.176], [4.312, 2.838, 20.403], [3.736, 1.307, 24.444], [7.709, 4.703, 20.818], [7.614, 1.302, 22.976], [7.412, 8.22, 17.005], [3.777, 6.55, 22.49], [4.746, 0.044, 15.458], [8.992, 8.303, 24.449], [5.065, 0.845, 20.235], [2.416, 5.082, 20.829], [3.733, 4.804, 24.45], [6.175, 4.8, 24.5], [3.771, 3.058, 22.49], [3.451, 6.654, 16.89], [5.03, 6.551, 24.075], [6.31, 5.092, 19.207], [2.365, 4.802, 22.974], [9.057, 2.999, 20.333], [9.137, 6.52, 20.394], [3.704, 6.514, 20.362], [6.496, 3.052, 22.686], [10.283, 6.551, 24.071], [2.694, 1.374, 20.83], [9.172, 9.844, 18.758], [8.039, 1.11, 20.812], [1.471, 10.08, 19.455], [9.022, 3.05, 22.492], [1.72, 1.592, 18.783], [8.478, 9.867, 16.82], [7.613, 4.802, 22.975], [3.459, 9.962, 20.42], [9.025, 10.05, 22.491], [0.927, 4.802, 24.497], [4.938, 8.672, 19.916], [9.889, 10.169, 20.561], [0.926, 1.3, 24.503], [6.182, 8.303, 24.501], [6.5, 10.05, 22.683], [5.026, 3.052, 24.073], [7.074, 4.827, 17.297], [2.959, 0.697, 17.469], [6.501, 6.553, 22.689], [5.033, 10.05, 24.074], [1.25, 10.052, 22.687], [3.776, 10.048, 22.492], [-0.093, 8.163, 20.413], [9.026, 6.553, 22.489], [1.638, 5.884, 16.773], [2.369, 8.302, 22.975], [2.362, 1.302, 22.976], [2.958, 3.152, 19.028], [5.807, 3.083, 18.959], [1.252, 6.553, 22.681], [3.702, 3.062, 13.998], [10.276, 3.05, 24.076], [8.992, 7.297, 14.203], [7.618, 8.302, 22.976], [0.933, 8.3, 24.498], [2.649, 8.232, 20.98], [2.748, 7.286, 14.972], [0.412, 6.318, 14.866], [5.722, 2.952, 15.62], [0.937, 4.241, 14.426], [10.348, 9.53, 13.86], [2.402, 6.848, 18.814], [10.027, 6.407, 18.518], [6.681, 9.912, 19.687], [0.567, 4.322, 11.71], [0.791, 8.266, 18.268], [3.363, 8.693, 17.039], [9.455, 5.159, 16.02], [3.688, 6.744, 13.304], [1.826, 2.919, 12.804], [1.273, 4.803, 18.826], [8.057, 1.911, 15.737], [6.494, 1.039, 14.477], [8.608, 2.953, 18.421], [0.728, 2.885, 17.694], [6.98, 0.54, 17.654], [4.744, 6.161, 18.492], [10.14, 2.962, 15.814], [9.238, 2.692, 10.571]]}, "run_times": ["melt and quench of 2 cells with the learned potential PET-MAD, 64 runs (167 atoms): 2,707 to 6,148 s each on 4 vCPUs (AMD EPYC, Intel Xeon).", "r²SCAN relaxation in VASP, 127 runs (167 atoms): 1,610 to 22,745 s each on 16 vCPUs (AMD EPYC, Intel Xeon).", "HSE06 single point in VASP, 4 runs (167 atoms): 1,684 to 2,945 s each on 16 vCPUs (AMD EPYC, Intel Xeon).", "r²SCAN relaxation in VASP, with no result as it passed its time limit: 24,004 s on 16 vCPUs (Intel Xeon)."]}